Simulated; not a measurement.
{"material": "amorphous SiO₂/largely crystalline HfO₂ with an oxide layer of 50% Sn and 50% Te", "family": "dipole layers between amorphous silica and largely crystalline hafnia", "design": {"dopant": "Sn", "codopant": "Te", "share": 50}, "added_cations_1e14_per_cm2": {"Sn": 3.63, "Te": 3.63}, "method": "Learned potentials made this structure. NEP89 quenched the two films, and PET-MAD relaxed them, and then, with every mass set to 25 u, melted the middle of the stack at 5000 K, held it at 3200 K for 4.5 ps, cooled it to 1400 K in 9 ps and then to 100 K, and relaxed it. r²SCAN at 500 eV (PAW, Γ point, dipole correction) then relaxed it for up to 12 steps, towards 0.12 eV/Å. Atoms tagged 0 stayed where the potentials put them, and those tagged 2 moved as one body. The undoped stacks' and crystalline oxides' values were calculated beforehand in the DFT code, with the same PAW files. A threshold shift is the vacuum step of a blank, which is the same stack with a layer of HfO₂, less this stack's.", "check_against_measurements": "This method missed its check: for six elements, differences between mean shifts were 0.32 V off, where 0.25 was allowed and predicting no change gives 0.44. That supports a large change's direction, and not its size. The other quantities are unchecked. No measured shift was compared for Sn. No measured shift was compared for Te.", "limits": "There is no silicon channel, gate metal or fixed charge, and the layer was put at the interface by hand. The potentials have no explicit long-range electrostatics. PET-MAD's energies favour large dipoles more than r²SCAN's do, so it probably exaggerates differences between layers. The slab's free faces can set its gap. The melt's height is fixed by an assumed volume for each oxide, which the added thickness mostly repeats.", "note": "This is one small glass. Its step scatters from glass to glass by 0.6 to 1.2 V, depending on the layer, so only the mean of many is a prediction. A state's shares are as the DFT code divides it among the atoms, and another division would give other shares.", "zero_of_the_shifts": "The blank only adds HfO₂ to HfO₂, which should shift nothing, yet its vacuum step lies 0.26 ± 0.05 V from that of the stack with no layer, for an unknown cause. So the zero of these shifts is unsure by about that much, and those from the blank were mostly more negative than the measured ones.", "threshold_shift_of_all_cells_V": {"mean": -0.39, "standard_error": 0.078, "cells": 126, "mean_from_the_stack_with_no_layer": -0.134}, "r2SCAN": {"vacuum_step_hafnia_less_silica_eV": -0.534, "slab_gap_eV": 2.914, "highest_filled_state_shares": {"O": 0.95, "Si": 0.0, "Hf": 0.05, "Sn": 0.0, "Te": 0.0}, "lowest_empty_state_shares": {"O": 0.45, "Si": 0.01, "Hf": 0.02, "Sn": 0.01, "Te": 0.51}, "threshold_shift_V": -1.321, "largest_force_left_eV_per_angstrom": 0.107, "dopants": {"Sn": {"effective_coordination_number": 4.75, "oxygen_bond_angstrom": 2.012, "share_of_its_oxygens_on_Si": 0.21, "share_of_its_oxygens_on_Hf": 0.74}, "Te": {"effective_coordination_number": 2.99, "oxygen_bond_angstrom": 1.906, "share_of_its_oxygens_on_Si": 0.27, "share_of_its_oxygens_on_Hf": 0.36}}, "Si_O_Si_bridges": 44, "oxygens_on_one_Si": 8, "O_O_bonds": 0}, "structure_from_the_learned_potentials": {"cell_angstrom": [10.5, 10.5, 30.0], "elements": "O O O O O O O O O O Si O O Si O Si O Si Si Si O O Si O Si Si O O O O O O O O O Si Si Si Si O O O O Si Si Si Si O O O O O O Si O Si Si Si O Si Si O O O Si O O O O O O O Hf O O Hf O O O Hf Hf O Hf O Hf Hf Hf Hf O Hf O O Hf O O O Hf Hf Hf O O O O O O O O O O O O Hf Hf O Hf Hf O O O Hf O O Hf O O O O O Hf O O O O O O Hf O O Hf O O O O Hf O O O O O O O O O Sn Te Te O Sn Sn Sn O O O O Te O Te O", "tags": "000000101001100110010111001110000001011111110011010100101011101010111111111211222211112211212122112222211112221211221211111121212122122122112222111111111111111111111111", "positions_angstrom": [[5.554, 1.892, 6.352], [6.562, 4.452, 5.843], [10.26, 9.547, 7.789], [0.335, 1.472, 8.908], [4.855, 10.169, 7.716], [3.696, 0.195, 5.375], [9.608, 3.996, 12.313], [0.95, 10.071, 5.462], [1.267, 8.271, 12.296], [6.982, 8.707, 7.817], [5.445, 3.518, 6.646], [2.394, 6.62, 15.98], [4.668, 1.093, 11.576], [2.313, 3.588, 6.279], [0.058, 5.784, 8.055], [3.389, 7.107, 9.489], [9.92, 6.61, 12.905], [0.138, 5.9, 6.44], [1.889, 1.726, 8.511], [4.577, 7.692, 12.426], [4.656, 7.613, 8.621], [1.971, 7.732, 8.879], [10.168, 8.631, 16.468], [8.108, 3.987, 9.887], [2.177, 0.62, 5.836], [10.296, 10.442, 9.118], [7.016, 4.281, 12.217], [2.105, 0.325, 12.088], [7.178, 10.363, 11.991], [8.821, 9.131, 5.758], [3.919, 3.954, 6.188], [5.776, 3.847, 8.236], [0.394, 7.495, 6.09], [2.238, 0.575, 7.444], [6.264, 9.827, 5.576], [5.629, 10.256, 11.522], [7.304, 8.705, 6.204], [3.068, 1.465, 11.408], [1.187, 6.288, 9.146], [9.282, 9.035, 17.738], [8.84, 0.019, 9.852], [6.542, 9.25, 18.902], [3.686, 7.427, 11.061], [3.035, 4.338, 12.788], [7.601, 5.665, 6.286], [6.919, 4.729, 9.04], [8.595, 0.408, 11.42], [3.878, 7.275, 13.794], [7.612, 5.646, 7.908], [4.435, 4.747, 12.116], [9.173, 5.46, 5.839], [9.927, 10.375, 12.236], [2.057, 3.175, 7.827], [10.387, 9.056, 6.246], [0.8, 9.715, 10.149], [5.102, 0.3, 6.232], [5.886, 5.333, 11.723], [5.566, 8.991, 8.582], [2.714, 5.58, 9.341], [0.899, 9.767, 11.754], [8.279, 3.577, 11.463], [7.103, 7.134, 5.749], [5.961, 6.843, 12.264], [1.957, 2.213, 5.413], [0.816, 6.681, 12.134], [1.336, 4.87, 5.929], [5.699, 9.579, 10.062], [6.025, 5.516, 10.121], [2.667, 2.887, 12.109], [0.462, 6.329, 10.586], [2.814, 1.596, 9.822], [4.916, 9.258, 12.55], [1.262, 2.97, 19.247], [9.409, 8.925, 15.038], [8.303, 6.958, 20.951], [1.294, 7.212, 23.092], [4.77, 1.685, 20.882], [1.267, 4.362, 20.703], [8.293, 5.847, 24.568], [10.044, 4.547, 24.197], [4.796, 1.963, 23.095], [4.796, 5.844, 24.564], [10.081, 5.594, 20.557], [8.494, 9.624, 20.414], [6.254, 5.695, 16.309], [4.834, 8.051, 19.014], [6.542, 9.796, 24.194], [6.546, 4.551, 24.195], [7.942, 5.57, 17.154], [6.521, 0.207, 20.364], [6.542, 8.323, 22.802], [4.786, 4.4, 20.705], [1.293, 1.961, 23.096], [1.289, 6.825, 21.016], [1.292, 8.652, 24.617], [8.292, 0.594, 24.572], [9.839, 5.152, 17.268], [10.175, 0.267, 20.503], [10.042, 9.798, 24.195], [3.045, 3.073, 22.811], [10.044, 3.073, 22.809], [8.291, 8.653, 24.614], [4.797, 3.404, 24.622], [9.789, 6.581, 18.814], [1.344, 9.761, 20.251], [6.538, 1.569, 18.944], [3.563, 9.294, 17.694], [4.79, 0.594, 24.567], [10.044, 8.323, 22.805], [3.044, 8.324, 22.805], [2.949, 1.55, 18.896], [8.293, 7.211, 23.09], [4.838, 2.998, 19.191], [9.954, 4.062, 19.053], [4.793, 7.212, 23.09], [3.045, 4.547, 24.197], [1.291, 1.752, 20.977], [1.294, 5.843, 24.565], [1.239, 4.258, 17.31], [6.54, 5.475, 20.527], [6.51, 6.783, 18.977], [3.03, 4.049, 19.049], [8.218, 8.04, 19.157], [3.228, 6.674, 18.815], [8.295, 3.404, 24.622], [4.585, 9.654, 20.344], [10.041, 5.795, 22.61], [8.272, 1.618, 20.946], [8.294, 1.961, 23.097], [3.379, 9.978, 15.189], [1.293, 3.401, 24.625], [3.036, 0.546, 22.61], [8.291, 4.394, 20.813], [3.044, 5.796, 22.611], [10.039, 0.545, 22.612], [2.975, 5.62, 20.555], [4.793, 8.652, 24.618], [6.541, 0.546, 22.611], [8.236, 2.891, 19.365], [4.759, 6.985, 20.903], [1.291, 0.593, 24.569], [6.545, 5.796, 22.607], [6.546, 3.074, 22.808], [3.042, 9.799, 24.195], [8.35, 1.986, 11.513], [8.81, 2.203, 14.436], [0.442, 1.938, 15.909], [7.157, 6.621, 14.747], [1.872, 5.484, 12.641], [10.115, 1.513, 18.914], [6.078, 4.0, 15.096], [9.743, 4.783, 15.07], [6.589, 4.022, 19.031], [3.664, 8.043, 15.612], [9.177, 1.472, 16.275], [2.57, 0.155, 16.813], [10.224, 6.968, 16.259], [9.02, 6.983, 14.561], [2.994, 0.362, 20.538], [2.927, 5.306, 17.318], [4.241, 2.095, 16.511], [5.16, 7.406, 16.754], [3.292, 3.961, 14.385], [1.142, 9.301, 16.517], [10.333, 3.343, 14.017], [4.758, 4.637, 17.28], [4.787, 2.688, 14.836], [8.643, 3.033, 17.164]]}, "structure_after_r2SCAN": {"cell_angstrom": [10.5, 10.5, 30.0], "elements": "O O O O O O O O O O Si O O Si O Si O Si Si Si O O Si O Si Si O O O O O O O O O Si Si Si Si O O O O Si Si Si Si O O O O O O Si O Si Si Si O Si Si O O O Si O O O O O O O Hf O O Hf O O O Hf Hf O Hf O Hf Hf Hf Hf O Hf O O Hf O O O Hf Hf Hf O O O O O O O O O O O O Hf Hf O Hf Hf O O O Hf O O Hf O O O O O Hf O O O O O O Hf O O Hf O O O O Hf O O O O O O O O O Sn Te Te O Sn Sn Sn O O O O Te O Te O", "tags": "000000101001100110010111001110000001011111110011010100101011101010111111111211222211112211212122112222211112221211221211111121212122122122112222111111111111111111111111", "positions_angstrom": [[5.554, 1.892, 6.352], [6.562, 4.452, 5.843], [10.26, 9.547, 7.789], [0.335, 1.472, 8.908], [4.855, 10.169, 7.716], [3.696, 0.195, 5.375], [9.441, 4.066, 12.381], [0.95, 10.071, 5.462], [1.195, 8.285, 12.323], [6.982, 8.707, 7.817], [5.445, 3.518, 6.646], [2.068, 6.686, 15.888], [4.634, 1.093, 11.581], [2.313, 3.588, 6.279], [0.058, 5.784, 8.055], [3.362, 7.143, 9.481], [9.789, 6.681, 12.911], [0.138, 5.9, 6.44], [1.889, 1.726, 8.511], [4.516, 7.703, 12.422], [4.656, 7.613, 8.621], [1.952, 7.758, 8.844], [9.705, 8.716, 16.459], [8.089, 4.002, 9.907], [2.177, 0.62, 5.836], [10.296, 10.442, 9.118], [6.839, 4.199, 12.178], [2.082, 0.323, 12.088], [7.155, 10.383, 11.974], [8.821, 9.131, 5.758], [3.919, 3.954, 6.188], [5.776, 3.847, 8.236], [0.394, 7.495, 6.09], [2.238, 0.575, 7.444], [6.264, 9.827, 5.576], [5.602, 10.26, 11.526], [7.304, 8.705, 6.204], [3.035, 1.465, 11.406], [1.154, 6.332, 9.158], [8.727, 9.095, 17.667], [8.833, 0.019, 9.839], [6.084, 9.333, 18.936], [3.631, 7.508, 11.043], [2.893, 4.36, 12.737], [7.601, 5.665, 6.286], [6.919, 4.729, 9.04], [8.575, 0.414, 11.403], [3.774, 7.284, 13.768], [7.612, 5.646, 7.908], [4.284, 4.788, 12.051], [9.173, 5.46, 5.839], [9.9, 10.396, 12.231], [2.057, 3.175, 7.827], [10.387, 9.056, 6.246], [0.788, 9.709, 10.154], [5.102, 0.3, 6.232], [5.765, 5.31, 11.682], [5.566, 8.991, 8.582], [2.666, 5.618, 9.387], [0.867, 9.779, 11.761], [8.176, 3.575, 11.484], [7.103, 7.134, 5.749], [5.87, 6.816, 12.236], [1.957, 2.213, 5.413], [0.687, 6.719, 12.136], [1.336, 4.87, 5.929], [5.678, 9.583, 10.063], [5.988, 5.515, 10.094], [2.585, 2.885, 12.078], [0.37, 6.417, 10.566], [2.814, 1.583, 9.814], [4.916, 9.254, 12.566], [0.829, 3.043, 19.232], [9.033, 8.946, 14.977], [7.85, 7.022, 20.961], [0.837, 7.278, 23.105], [4.321, 1.748, 20.885], [0.843, 4.43, 20.686], [7.837, 5.913, 24.581], [9.587, 4.613, 24.21], [4.339, 2.029, 23.108], [4.339, 5.91, 24.577], [9.647, 5.672, 20.574], [8.054, 9.697, 20.413], [5.907, 5.726, 16.249], [4.4, 8.126, 19.034], [6.085, 9.862, 24.207], [6.09, 4.617, 24.208], [7.53, 5.65, 17.205], [6.066, 0.293, 20.38], [6.086, 8.39, 22.815], [4.332, 4.472, 20.715], [0.836, 2.028, 23.109], [0.847, 6.889, 21.017], [0.836, 8.718, 24.63], [7.835, 0.66, 24.584], [9.434, 5.278, 17.313], [9.714, 0.351, 20.525], [9.585, 9.864, 24.208], [2.588, 3.139, 22.823], [9.587, 3.14, 22.822], [7.834, 8.719, 24.627], [4.34, 3.47, 24.634], [9.366, 6.692, 18.848], [0.879, 9.846, 20.267], [6.1, 1.64, 18.954], [3.181, 9.319, 17.587], [4.334, 0.66, 24.58], [9.587, 8.389, 22.818], [2.587, 8.391, 22.818], [2.483, 1.603, 18.888], [7.836, 7.278, 23.102], [4.4, 3.073, 19.212], [9.519, 4.15, 19.052], [4.336, 7.278, 23.103], [2.588, 4.613, 24.21], [0.841, 1.839, 20.981], [0.838, 5.909, 24.578], [0.822, 4.387, 17.297], [6.099, 5.544, 20.544], [6.064, 6.865, 19.008], [2.61, 4.125, 19.017], [7.759, 8.116, 19.17], [2.81, 6.742, 18.786], [7.838, 3.47, 24.634], [4.106, 9.739, 20.321], [9.584, 5.861, 22.622], [7.81, 1.695, 20.955], [7.837, 2.027, 23.11], [2.871, 9.952, 15.097], [0.836, 3.467, 24.637], [2.579, 0.612, 22.623], [7.852, 4.456, 20.814], [2.587, 5.862, 22.623], [9.583, 0.611, 22.624], [2.531, 5.7, 20.553], [4.336, 8.718, 24.631], [6.084, 0.612, 22.623], [7.795, 2.967, 19.374], [4.296, 7.063, 20.908], [0.834, 0.659, 24.582], [6.089, 5.862, 22.62], [6.09, 3.14, 22.82], [2.585, 9.865, 24.208], [8.353, 1.994, 11.491], [8.531, 2.35, 14.422], [0.046, 2.073, 15.972], [6.898, 6.606, 14.704], [1.718, 5.49, 12.6], [9.65, 1.603, 18.935], [5.838, 3.951, 15.123], [9.396, 4.893, 15.089], [6.138, 4.101, 19.042], [3.383, 8.073, 15.546], [8.774, 1.582, 16.246], [2.169, 0.169, 16.748], [9.863, 7.063, 16.299], [8.763, 6.98, 14.523], [2.524, 0.444, 20.549], [2.531, 5.393, 17.283], [3.911, 2.103, 16.483], [4.856, 7.461, 16.708], [3.12, 4.016, 14.341], [0.628, 9.479, 16.614], [10.097, 3.451, 14.114], [4.348, 4.707, 17.179], [4.52, 2.685, 14.845], [8.198, 3.1, 17.148]]}, "run_times": ["melt and quench of 2 cells with the learned potential PET-MAD, 64 runs (168 atoms): 2,907 to 5,144 s each on 4 vCPUs (AMD EPYC).", "r²SCAN relaxation, 128 runs (168 atoms): 144 to 926 s each on 16 vCPUs (AMD EPYC, Intel Xeon).", "HSE06 single point, 4 runs (168 atoms): 432 to 620 s each on 16 vCPUs (AMD EPYC)."]}